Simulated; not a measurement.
{"formula": "SrMg6In4", "space_group": "P-6m2", "property": "electric field gradients and quadrupole couplings", "method": {"name": "r²SCAN", "program": "dft", "known_error": "In our tests on 74 crystals, 83 quadrupole couplings of various elements lay typically 10% from the measured ones, and within 25% four times in five, though small ones can be far off."}, "notes": ["Spin–orbit coupling is left out, which can move the gradients at and beside In. In our tests it moved some heavy elements' by next to nothing, and Bi's in Bi₂Se₃ by over half."], "caution": "Some of these results are doubtful; see the notes after them.", "structure": {"cell": {"a": 8.325, "c": 4.645}, "sites": [["Sr", "1a", 0, 0, 0], ["Mg", "3j", 0.5336, 0.4664, 0], ["Mg", "3k", 0.2073, 0.7927, 0.5], ["In", "1c", "1/3", "2/3", 0], ["In", "3k", 0.8004, 0.1996, 0.5]], "relaxed_in": "r²SCAN", "starting_structure": "a calculated one from the Alexandria database"}, "values": {"sites": null}, "ground_state": {"method": "r²SCAN", "program": "dft", "energy_above_hull_meV_per_atom": 17, "magnetic_order": "none"}, "notes_on_the_results": {"notes": ["The gradients are for atoms at rest. Vzz is the tensor's principal value of largest size, in 10²¹ V/m², and η its asymmetry. C_Q is the size of eQVzz/h, for ¹¹⁵In, which has spin 9/2 and Q = +772 mb (Stone, IAEA, INDC(NDS)-0833, 2021). A site's number counts its element's sites in the structure's order. None is given as a value, since a gradient at In didn't settle.", "The gradient at In1 didn't settle, since its Vzz of about −2.36 changes by 0.83 on a coarser mesh of k-points.", "At In2, Vzz = +8.27 at right angles to c and η = 0.10, so ¹¹⁵In has C_Q = 154 MHz and its highest NQR line at 25.7 MHz.", "By Löwdin's projections, In2's p orbital along the axis of Vzz holds 0.84 electrons, and the two across it 1.13 each on average. These counts move charge from anions to cations, so they compare only between sites with like neighbours, and to about 0.03 electron. In our tests such counts followed large changes of a gradient, but not always those of about 10%.", "Vzz at other sites: Sr −1.48, Mg1 +0.37, Mg2 −0.31.", "At another element's site that isn't called unsure, a coarser mesh of k-points may change the gradient by up to a quarter, or by 0.04 × 10²¹ V/m² where it is small."]}, "run_times": {"this_property": ["r²SCAN single point with electric field gradients (11 atoms, 896 k-points): 13 s on 16 vCPUs (AMD EPYC).", "r²SCAN single point with electric field gradients (11 atoms, 396 k-points): 25 s on 4 vCPUs (AMD EPYC).", "r²SCAN single point (11 atoms, 396 k-points): 35 s on 4 vCPUs (AMD EPYC).", "Together these used 7.5 vCPU-minutes."]}}